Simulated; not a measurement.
{"formula": "Ag2CdSnTe2Se2", "space_group": "Fmm2", "property": "surface energy and work function", "of": {"face": "(0 1 0)", "terminations": ["Ag2Te2, with CdSnSe2 at 2.23 Å beneath it as cut", "CdSnSe2, with Ag2Te2 at 2.23 Å beneath it as cut"]}, "method": {"name": "r²SCAN+rVV10 on a slab", "program": "dft", "known_error": "In our r²SCAN tests, work functions were 0.2 eV too low on average and up to 0.7 (37 faces of 16 crystals), and five elements' mean surface energies within 21% of measurement; compounds' are untested."}, "notes": ["The surface stress is rough: in our test on one face of a metal, it went from 0.8 to 1.9 N/m with the mesh and the thickness.", "The cut breaks 3.7 Ag–Se (2.62 Å), 1.8 Cd–Te (2.83 Å) and 1.8 Sn–Te (2.76 Å) bonds per nm², for the two new faces together.", "The slab's two sides differ, so its energy and stress are their means, and any pair of numbers is in the order of the terminations.", "The slab is bare and stoichiometric. A learned potential (PET-OMat) chose its cut and starting positions, from which r²SCAN+rVV10 relaxed it, with its middle held. A reconstruction may have been missed, and no other thickness was tried.", "The values leave out spin–orbit coupling.", "The remaining notes are on the crystal's structure and ground state.", "r²SCAN+rVV10 puts Cu's and Ag's filled d levels too high, so such a compound's gap is typically 0.6 to 1.1 eV too narrow, and can close."], "caution": "Some of these results are doubtful; see the notes after them.", "structure": {"cell": {"a": 8.651, "b": 8.917, "c": 12.577}, "sites": [["Ag", "8b", 0.25, 0.25, 0], ["Cd", "4a", 0, 0, 0.227], ["Sn", "4a", 0, 0, 0.733], ["Te", "8c", 0, 0.2483, 0.8635], ["Se", "8d", 0.2396, 0, 0.6099]], "relaxed_in": "r²SCAN+rVV10", "starting_structure": "a calculated one from the Open Quantum Materials Database", "slab": {"atoms": 24, "thickness_A": 13.4, "surface_cell": {"a": 7.63, "b": 7.63, "gamma": 111.0}}}, "values": {"mean_surface_energy_J_per_m2": 0.47, "work_function_eV": [5.41, 5.3], "mean_tensile_surface_stress_averaged_over_directions_N_per_m": 0.9, "outer_atoms_move_out_from_slab_middle_A": [{"Te": {"least": -0.05, "greatest": 0.45}, "Ag": -0.73}, {"Cd": -0.54, "Sn": 0.22, "Se": 0.1}]}, "ground_state": {"method": "r²SCAN+rVV10", "program": "dft", "energy_above_hull_meV_per_atom": 49, "magnetic_order": "none"}, "notes_on_the_results": {"notes": ["Relaxing moves Ag atoms by up to 1.0 Å, so the values are of a face that has rearranged, and may no longer end as it was cut.", "Another cut of this face gives 0.51 J/m²."]}, "run_times": {"this_property": ["The learned potential PET-OMat, first guess at the structure, which DFT may not use (8 atoms): 15 s on 4 vCPUs (AMD EPYC).", "The learned potential PET-OMat, screening and relaxations of candidate slabs, 3 runs (at most 112 atoms): from 30 s (1 face) to 2.9 min (13 faces) on 16 vCPUs, summing to 4.3 min.", "r²SCAN+rVV10 relaxation in a fixed cell, 5 runs (cell with vacuum): from 31 s (16 atoms, 36 k-points, 5 steps) to 8.1 min (48 atoms, 20 k-points, 10 steps) on 16 vCPUs (AMD EPYC), summing to 20 min.", "r²SCAN+rVV10 single point, 8 runs: from 42 s (8 atoms, 891 k-points) to 3.3 min (48 atoms, 40 k-points, cell with vacuum) on 16 vCPUs (AMD EPYC), summing to 15 min.", "r²SCAN+rVV10 single point with band energies, 3 runs (cell with vacuum): from 37 s (16 atoms, 81 k-points, bands at 20 k-points) to 4.9 min (48 atoms, 40 k-points, bands at 17 k-points) on 16 vCPUs (AMD EPYC), summing to 8.7 min.", "Together these used 13 vCPU-hours.", "These runs were for 5 cuts of its faces together."]}}